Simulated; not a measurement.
{"series": "A free film of a compound in the phase monoclinic (P2₁/c) with (-111) faces, 6 layers of cations thick, at its crystal's own lattice, bare, doped with 1 × (1 La for the host's cation and 1 F for O) in the cell", "what_changes": "the compound", "about": "These values are gathered from the members' own records, and the series may have further members that aren't given here. A pair of members is compared in the methods that have both. The methods disagree on it if two put it in opposite orders, each by more than any stated margin, and it's otherwise too close to tell if one is within that margin. Signs are counted likewise. A percentage is null where the mean size is within the margin. Agreement between methods doesn't show that they're right.", "quantities": [{"quantity": "the segregation energy from the middle to the top layer, in eV for each atom of the first-named dopant", "methods_and_checks": ["Single points, in VASP unless another code is named, on r²SCAN+rVV10 structures that the learned potential PET-MAD searched, at 0 K with static nuclei. One-shot HSE06 is HSE06's energy and levels on r²SCAN+rVV10's orbitals, without self-consistency. Each member is in the lowest form that was found to keep its phase and its dopants' depth, and their sites in those needn't be alike. r²SCAN+rVV10's segregation energies, against 4 estimated from annealed surfaces (Y in ZrO2 and Al2O3, Ca in MgO and Mg in Al2O3): 143% off on average (our mark is 50%), and 3 are too large in size; 4 of 4 have the right sign. This missed our marks. Their trends across dopants, and the solution energies, are unchecked. A search with twice the effort, from another seed, found a lower form, by over 0.05 eV a cell, in 3 of 35 of the dopants' depths that keep their phase. The largest gain was 1.05 eV a cell, or 70% of their mean solution energy."], "members": [{"member": "HfO2", "r²SCAN+rVV10": -2.795, "r²SCAN": -2.786, "PBEsol": -2.548, "LDA": -2.567, "one-shot HSE06": -2.792}, {"member": "ZrO2", "r²SCAN+rVV10": -2.375, "r²SCAN": -2.371, "PBEsol": -2.227, "LDA": -2.266, "one-shot HSE06": -2.465}, {"member": "Hf0.5Zr0.5O2", "r²SCAN+rVV10": -2.514, "r²SCAN": -2.5, "PBEsol": -2.338, "LDA": -2.37, "one-shot HSE06": -2.561}], "agreement": {"margin": 0.03, "all methods": {"on_each_member's_sign": {"agree": 3, "disagree": 0}, "on_each_pair's_order": {"agree": 3, "disagree": 0}}, "r²SCAN against r²SCAN+rVV10": {"on_each_member's_sign": {"agree": 3, "disagree": 0}, "on_each_pair's_order": {"agree": 3, "disagree": 0}, "mean_difference": 0.009, "mean_absolute_difference_as_percent_of_the_mean_size": 0.4, "mean_absolute_difference_in_changes_between_members_as_percent_of_their_mean_size": 2.4}, "PBEsol against r²SCAN+rVV10": {"on_each_member's_sign": {"agree": 3, "disagree": 0}, "on_each_pair's_order": {"agree": 3, "disagree": 0}, "mean_difference": 0.19, "mean_absolute_difference_as_percent_of_the_mean_size": 7.4, "mean_absolute_difference_in_changes_between_members_as_percent_of_their_mean_size": 23.6}, "LDA against r²SCAN+rVV10": {"on_each_member's_sign": {"agree": 3, "disagree": 0}, "on_each_pair's_order": {"agree": 3, "disagree": 0}, "mean_difference": 0.16, "mean_absolute_difference_as_percent_of_the_mean_size": 6.3, "mean_absolute_difference_in_changes_between_members_as_percent_of_their_mean_size": 28.3}, "one-shot HSE06 against r²SCAN+rVV10": {"on_each_member's_sign": {"agree": 3, "disagree": 0}, "on_each_pair's_order": {"agree": 3, "disagree": 0}, "mean_difference": -0.0447, "mean_absolute_difference_as_percent_of_the_mean_size": 1.8, "mean_absolute_difference_in_changes_between_members_as_percent_of_their_mean_size": 22.1}}}, {"quantity": "the segregation energy from the middle to the second layer, in eV for each atom of the first-named dopant", "methods_and_checks": ["Single points, in VASP unless another code is named, on r²SCAN+rVV10 structures that the learned potential PET-MAD searched, at 0 K with static nuclei. One-shot HSE06 is HSE06's energy and levels on r²SCAN+rVV10's orbitals, without self-consistency. Each member is in the lowest form that was found to keep its phase and its dopants' depth, and their sites in those needn't be alike. r²SCAN+rVV10's segregation energies, against 4 estimated from annealed surfaces (Y in ZrO2 and Al2O3, Ca in MgO and Mg in Al2O3): 143% off on average (our mark is 50%), and 3 are too large in size; 4 of 4 have the right sign. This missed our marks. Their trends across dopants, and the solution energies, are unchecked. A search with twice the effort, from another seed, found a lower form, by over 0.05 eV a cell, in 3 of 35 of the dopants' depths that keep their phase. The largest gain was 1.05 eV a cell, or 70% of their mean solution energy."], "members": [{"member": "HfO2", "r²SCAN+rVV10": -0.105, "r²SCAN": -0.156, "PBEsol": -0.11, "LDA": -0.067, "one-shot HSE06": -0.211}, {"member": "ZrO2", "r²SCAN+rVV10": -0.093, "r²SCAN": -0.133, "PBEsol": -0.108, "LDA": -0.078, "one-shot HSE06": -0.195}, {"member": "Hf0.5Zr0.5O2", "r²SCAN+rVV10": -0.044, "r²SCAN": -0.029, "PBEsol": -0.044, "LDA": -0.06, "one-shot HSE06": -0.016}], "agreement": {"margin": 0.03, "all methods": {"on_each_member's_sign": {"agree": 2, "disagree": 0, "too_close_to_tell": 1}, "on_each_pair's_order": {"agree": 0, "disagree": 0, "too_close_to_tell": 3}}, "r²SCAN against r²SCAN+rVV10": {"on_each_member's_sign": {"agree": 2, "disagree": 0, "too_close_to_tell": 1}, "on_each_pair's_order": {"agree": 2, "disagree": 0, "too_close_to_tell": 1}, "mean_difference": -0.0253, "mean_absolute_difference_as_percent_of_the_mean_size": 43.8, "mean_absolute_difference_in_changes_between_members_as_percent_of_their_mean_size": 108.2}, "PBEsol against r²SCAN+rVV10": {"on_each_member's_sign": {"agree": 3, "disagree": 0}, "on_each_pair's_order": {"agree": 2, "disagree": 0, "too_close_to_tell": 1}, "mean_difference": -0.00667, "mean_absolute_difference_as_percent_of_the_mean_size": 8.3, "mean_absolute_difference_in_changes_between_members_as_percent_of_their_mean_size": 24.6}, "LDA against r²SCAN+rVV10": {"on_each_member's_sign": {"agree": 3, "disagree": 0}, "on_each_pair's_order": {"agree": 0, "disagree": 0, "too_close_to_tell": 3}, "mean_difference": 0.0123, "mean_absolute_difference_as_percent_of_the_mean_size": 28.5, "mean_absolute_difference_in_changes_between_members_as_percent_of_their_mean_size": 88.5}, "one-shot HSE06 against r²SCAN+rVV10": {"on_each_member's_sign": {"agree": 2, "disagree": 0, "too_close_to_tell": 1}, "on_each_pair's_order": {"agree": 2, "disagree": 0, "too_close_to_tell": 1}, "mean_difference": -0.06, "mean_absolute_difference_as_percent_of_the_mean_size": 97.5, "mean_absolute_difference_in_changes_between_members_as_percent_of_their_mean_size": 219.7}}}, {"quantity": "the segregation energy from the second to the top layer, in eV for each atom of the first-named dopant", "methods_and_checks": ["Single points, in VASP unless another code is named, on r²SCAN+rVV10 structures that the learned potential PET-MAD searched, at 0 K with static nuclei. One-shot HSE06 is HSE06's energy and levels on r²SCAN+rVV10's orbitals, without self-consistency. Each member is in the lowest form that was found to keep its phase and its dopants' depth, and their sites in those needn't be alike. r²SCAN+rVV10's segregation energies, against 4 estimated from annealed surfaces (Y in ZrO2 and Al2O3, Ca in MgO and Mg in Al2O3): 143% off on average (our mark is 50%), and 3 are too large in size; 4 of 4 have the right sign. This missed our marks. Their trends across dopants, and the solution energies, are unchecked. A search with twice the effort, from another seed, found a lower form, by over 0.05 eV a cell, in 3 of 35 of the dopants' depths that keep their phase. The largest gain was 1.05 eV a cell, or 70% of their mean solution energy."], "members": [{"member": "HfO2", "r²SCAN+rVV10": -2.69, "r²SCAN": -2.63, "PBEsol": -2.438, "LDA": -2.5, "one-shot HSE06": -2.581}, {"member": "ZrO2", "r²SCAN+rVV10": -2.282, "r²SCAN": -2.238, "PBEsol": -2.119, "LDA": -2.187, "one-shot HSE06": -2.271}, {"member": "Hf0.5Zr0.5O2", "r²SCAN+rVV10": -2.47, "r²SCAN": -2.471, "PBEsol": -2.295, "LDA": -2.31, "one-shot HSE06": -2.545}], "agreement": {"margin": 0.03, "all methods": {"on_each_member's_sign": {"agree": 3, "disagree": 0}, "on_each_pair's_order": {"agree": 3, "disagree": 0}}, "r²SCAN against r²SCAN+rVV10": {"on_each_member's_sign": {"agree": 3, "disagree": 0}, "on_each_pair's_order": {"agree": 3, "disagree": 0}, "mean_difference": 0.0343, "mean_absolute_difference_as_percent_of_the_mean_size": 1.4, "mean_absolute_difference_in_changes_between_members_as_percent_of_their_mean_size": 15.0}, "PBEsol against r²SCAN+rVV10": {"on_each_member's_sign": {"agree": 3, "disagree": 0}, "on_each_pair's_order": {"agree": 3, "disagree": 0}, "mean_difference": 0.197, "mean_absolute_difference_as_percent_of_the_mean_size": 7.9, "mean_absolute_difference_in_changes_between_members_as_percent_of_their_mean_size": 21.8}, "LDA against r²SCAN+rVV10": {"on_each_member's_sign": {"agree": 3, "disagree": 0}, "on_each_pair's_order": {"agree": 3, "disagree": 0}, "mean_difference": 0.148, "mean_absolute_difference_as_percent_of_the_mean_size": 6.0, "mean_absolute_difference_in_changes_between_members_as_percent_of_their_mean_size": 23.3}, "one-shot HSE06 against r²SCAN+rVV10": {"on_each_member's_sign": {"agree": 3, "disagree": 0}, "on_each_pair's_order": {"agree": 3, "disagree": 0}, "mean_difference": 0.015, "mean_absolute_difference_as_percent_of_the_mean_size": 2.6, "mean_absolute_difference_in_changes_between_members_as_percent_of_their_mean_size": 45.1}}}, {"quantity": "the solution energy in the middle, against the dopants' and the host's own compounds and free HF and H2O at 0 K, in eV for each atom of the first-named dopant", "methods_and_checks": ["Single points, in VASP unless another code is named, on r²SCAN+rVV10 structures that the learned potential PET-MAD searched, at 0 K with static nuclei. One-shot HSE06 is HSE06's energy and levels on r²SCAN+rVV10's orbitals, without self-consistency. Each member is in the lowest form that was found to keep its phase and its dopants' depth, and their sites in those needn't be alike. r²SCAN+rVV10's segregation energies, against 4 estimated from annealed surfaces (Y in ZrO2 and Al2O3, Ca in MgO and Mg in Al2O3): 143% off on average (our mark is 50%), and 3 are too large in size; 4 of 4 have the right sign. This missed our marks. Their trends across dopants, and the solution energies, are unchecked. A search with twice the effort, from another seed, found a lower form, by over 0.05 eV a cell, in 3 of 35 of the dopants' depths that keep their phase. The largest gain was 1.05 eV a cell, or 70% of their mean solution energy."], "members": [{"member": "HfO2", "r²SCAN+rVV10": 0.288, "r²SCAN": 0.341, "PBEsol": 0.289, "LDA": 0.038, "one-shot HSE06": 0.402}, {"member": "ZrO2", "r²SCAN+rVV10": 0.004, "r²SCAN": 0.05, "PBEsol": 0.039, "LDA": -0.178, "one-shot HSE06": 0.136}, {"member": "Hf0.5Zr0.5O2", "r²SCAN+rVV10": 0.093, "r²SCAN": 0.143, "PBEsol": 0.123, "LDA": -0.108, "one-shot HSE06": 0.228}], "agreement": {"margin": 0.03, "all methods": {"on_each_member's_sign": {"agree": 1, "disagree": 2}, "on_each_pair's_order": {"agree": 3, "disagree": 0}}, "r²SCAN against r²SCAN+rVV10": {"on_each_member's_sign": {"agree": 2, "disagree": 0, "too_close_to_tell": 1}, "on_each_pair's_order": {"agree": 3, "disagree": 0}, "mean_difference": 0.0497, "mean_absolute_difference_as_percent_of_the_mean_size": 38.7, "mean_absolute_difference_in_changes_between_members_as_percent_of_their_mean_size": 2.5}, "PBEsol against r²SCAN+rVV10": {"on_each_member's_sign": {"agree": 2, "disagree": 0, "too_close_to_tell": 1}, "on_each_pair's_order": {"agree": 3, "disagree": 0}, "mean_difference": 0.022, "mean_absolute_difference_as_percent_of_the_mean_size": 17.1, "mean_absolute_difference_in_changes_between_members_as_percent_of_their_mean_size": 12.0}, "LDA against r²SCAN+rVV10": {"on_each_member's_sign": {"agree": 1, "disagree": 1, "too_close_to_tell": 1}, "on_each_pair's_order": {"agree": 3, "disagree": 0}, "mean_difference": -0.211, "mean_absolute_difference_as_percent_of_the_mean_size": 164.4, "mean_absolute_difference_in_changes_between_members_as_percent_of_their_mean_size": 23.9}, "one-shot HSE06 against r²SCAN+rVV10": {"on_each_member's_sign": {"agree": 2, "disagree": 0, "too_close_to_tell": 1}, "on_each_pair's_order": {"agree": 3, "disagree": 0}, "mean_difference": 0.127, "mean_absolute_difference_as_percent_of_the_mean_size": 99.0, "mean_absolute_difference_in_changes_between_members_as_percent_of_their_mean_size": 7.4}}}, {"quantity": "the solution energy in the top layer, against the dopants' and the host's own compounds and free HF and H2O at 0 K, in eV for each atom of the first-named dopant", "methods_and_checks": ["Single points, in VASP unless another code is named, on r²SCAN+rVV10 structures that the learned potential PET-MAD searched, at 0 K with static nuclei. One-shot HSE06 is HSE06's energy and levels on r²SCAN+rVV10's orbitals, without self-consistency. Each member is in the lowest form that was found to keep its phase and its dopants' depth, and their sites in those needn't be alike. r²SCAN+rVV10's segregation energies, against 4 estimated from annealed surfaces (Y in ZrO2 and Al2O3, Ca in MgO and Mg in Al2O3): 143% off on average (our mark is 50%), and 3 are too large in size; 4 of 4 have the right sign. This missed our marks. Their trends across dopants, and the solution energies, are unchecked. A search with twice the effort, from another seed, found a lower form, by over 0.05 eV a cell, in 3 of 35 of the dopants' depths that keep their phase. The largest gain was 1.05 eV a cell, or 70% of their mean solution energy."], "members": [{"member": "HfO2", "r²SCAN+rVV10": -2.507, "r²SCAN": -2.445, "PBEsol": -2.259, "LDA": -2.529, "one-shot HSE06": -2.39}, {"member": "ZrO2", "r²SCAN+rVV10": -2.371, "r²SCAN": -2.321, "PBEsol": -2.188, "LDA": -2.443, "one-shot HSE06": -2.33}, {"member": "Hf0.5Zr0.5O2", "r²SCAN+rVV10": -2.421, "r²SCAN": -2.357, "PBEsol": -2.215, "LDA": -2.479, "one-shot HSE06": -2.332}], "agreement": {"margin": 0.03, "all methods": {"on_each_member's_sign": {"agree": 3, "disagree": 0}, "on_each_pair's_order": {"agree": 2, "disagree": 0, "too_close_to_tell": 1}}, "r²SCAN against r²SCAN+rVV10": {"on_each_member's_sign": {"agree": 3, "disagree": 0}, "on_each_pair's_order": {"agree": 3, "disagree": 0}, "mean_difference": 0.0587, "mean_absolute_difference_as_percent_of_the_mean_size": 2.4, "mean_absolute_difference_in_changes_between_members_as_percent_of_their_mean_size": 10.3}, "PBEsol against r²SCAN+rVV10": {"on_each_member's_sign": {"agree": 3, "disagree": 0}, "on_each_pair's_order": {"agree": 2, "disagree": 0, "too_close_to_tell": 1}, "mean_difference": 0.212, "mean_absolute_difference_as_percent_of_the_mean_size": 8.7, "mean_absolute_difference_in_changes_between_members_as_percent_of_their_mean_size": 47.8}, "LDA against r²SCAN+rVV10": {"on_each_member's_sign": {"agree": 3, "disagree": 0}, "on_each_pair's_order": {"agree": 3, "disagree": 0}, "mean_difference": -0.0507, "mean_absolute_difference_as_percent_of_the_mean_size": 2.1, "mean_absolute_difference_in_changes_between_members_as_percent_of_their_mean_size": 36.8}, "one-shot HSE06 against r²SCAN+rVV10": {"on_each_member's_sign": {"agree": 3, "disagree": 0}, "on_each_pair's_order": {"agree": 2, "disagree": 0, "too_close_to_tell": 1}, "mean_difference": 0.0823, "mean_absolute_difference_as_percent_of_the_mean_size": 3.4, "mean_absolute_difference_in_changes_between_members_as_percent_of_their_mean_size": 55.9}}}, {"quantity": "the change in the top's vacuum level over the bottom's, with the dopants in the top layer, in eV", "methods_and_checks": ["Single points, in VASP unless another code is named, on r²SCAN+rVV10 structures that the learned potential PET-MAD searched, at 0 K with static nuclei. One-shot HSE06 is HSE06's energy and levels on r²SCAN+rVV10's orbitals, without self-consistency. Each member is in the lowest form that was found to keep its phase and its dopants' depth, and their sites in those needn't be alike. It hasn't been checked against measurements. A search with twice the effort, from another seed, found a lower form, by over 0.05 eV a cell, in 3 of 35 of the dopants' depths that keep their phase. The largest gain was 1.05 eV a cell, or 70% of their mean solution energy. A doped film often has several nearly tied forms, and which is lowest can change the vacuum's step by 1 eV, or as much as its whole size."], "members": [{"member": "HfO2", "r²SCAN+rVV10": -0.99, "r²SCAN": -0.99, "PBEsol": -0.95, "LDA": -0.95}, {"member": "ZrO2", "r²SCAN+rVV10": -0.77, "r²SCAN": -0.77, "PBEsol": -0.74, "LDA": -0.74}, {"member": "Hf0.5Zr0.5O2", "r²SCAN+rVV10": -0.91, "r²SCAN": -0.91, "PBEsol": -0.87, "LDA": -0.86}], "agreement": {"margin": 0.05, "all methods": {"on_each_member's_sign": {"agree": 3, "disagree": 0}, "on_each_pair's_order": {"agree": 3, "disagree": 0}}, "r²SCAN against r²SCAN+rVV10": {"on_each_member's_sign": {"agree": 3, "disagree": 0}, "on_each_pair's_order": {"agree": 3, "disagree": 0}, "mean_difference": 0.0, "mean_absolute_difference_as_percent_of_the_mean_size": 0.0, "mean_absolute_difference_in_changes_between_members_as_percent_of_their_mean_size": 0.0}, "PBEsol against r²SCAN+rVV10": {"on_each_member's_sign": {"agree": 3, "disagree": 0}, "on_each_pair's_order": {"agree": 3, "disagree": 0}, "mean_difference": 0.0367, "mean_absolute_difference_as_percent_of_the_mean_size": 4.1, "mean_absolute_difference_in_changes_between_members_as_percent_of_their_mean_size": 4.5}, "LDA against r²SCAN+rVV10": {"on_each_member's_sign": {"agree": 3, "disagree": 0}, "on_each_pair's_order": {"agree": 3, "disagree": 0}, "mean_difference": 0.04, "mean_absolute_difference_as_percent_of_the_mean_size": 4.5, "mean_absolute_difference_in_changes_between_members_as_percent_of_their_mean_size": 9.1}}}]}